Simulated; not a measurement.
{"material": "amorphous Hf₀.₆Ti₀.₄O₂ on monolayer MoSe₂", "family": "amorphous insulators on monolayer channels", "design": {"channel": "MoSe2", "host": "Hf", "guest": "Ti", "share": 0.4, "nitrogen": 0}, "what": "band alignment of amorphous Hf₀.₆Ti₀.₄O₂ and monolayer MoSe₂, as the mean of 16 stacks", "method": "A stack is periodic, with one perfect trigonal prismatic sheet of 12 formula units between the two faces of a film of the insulator. The film was melted and quenched alone by the learned potential PET-MAD, with every mass set to 25 u, and four hydrogens on each face, which extra anions balance (two H₂O in an oxide). Restraints kept it within 21 Å, the anions apart, and each hydrogen on an anion near its face. That potential, with D3's dispersion, laid the sheet on the film and set the stack's height. Then r²SCAN+rVV10 relaxed its atoms for up to about eight steps at Γ, and r²SCAN at one other k-point lined up the sheet and the film's middle by the potentials at their atoms. The insulator's edges are medians over 6 cells of the glass alone, which PET-MAD quenched and r²SCAN relaxed. They are from PBE0 with 1/ε∞ of exact exchange, in one snapshot of PET-MAD's zero-point and 300 K vibrations. The sheet is cut from the 2H crystal, as r²SCAN+rVV10 relaxes that. Its edges are the free sheet's in HSE06, each moved as spin–orbit coupling moves r²SCAN's. The code is our DFT code, but for the crystal, the spin–orbit shifts and the glass's ε∞, which are VASP's. The optical permittivity is from r²SCAN in VASP.", "check_against_measurements": {"summary": "This method failed its check, against 20 barriers for holes by photoemission on MoS₂ and WS₂ of one or more layers. A change of insulator was 1.31 eV off (root mean square), where 0.5 was allowed and predicting no change gives 1.28. The values were 1.0 eV off, and the worst, one each of TiO₂ and ZnO, 2.5 eV. Three changes of channel on silica were 0.95 eV off, against 0.57. Six conduction edges by internal photoemission were from 0.4 eV too low to 1.4 eV too high. These figures are from before hydrogen was tethered to the anions in the melt. The channel's gap, which the barrier for electrons subtracts, is unchecked, as are the density, the permittivity and the bonds.", "properties": {}}, "caveats": ["The barriers rest on the dipoles of the film's faces, which the potential and the assumed amount of hydrogen set, and the standard errors leave that out. The potential feels no long-range field, and nothing keeps a film unpolarised. So a stack's barriers are for the film's middle, between faces whose own can differ by 2 eV. An insulator that is grown on a sheet may meet it quite differently, and its screening of the sheet's gap isn't included.", "A stack has a gap if r²SCAN gives it over 0.3 eV at its one k-point. The others are averaged in, and the mean is unsound if they are the majority.", "By our own rule, a cell is partly crystallised if its cations' strongest Bragg peak is over half a perfect crystal's. Glassy ones have 0.15 to 0.4 of it, and some lie between.", "The hybrid's gaps of these glasses can miss those of real films by about 2 eV either way. Silica's is 9.9 eV against a measured 8.9 (Afanas'ev and Stesmans, 2000).", "The quick quench leaves defects in some films, such as molecules of water, or silicon with under four anions."], "percent_of_stacks_with_a_gap": 100.0, "channel_gap_ev": 1.799, "values": {"electron_barrier_ev": 0.868, "hole_barrier_ev": 2.665, "insulator_gap_ev": 5.332, "density_g_cm3": 6.734, "optical_permittivity": 4.366}, "standard_errors_of_sampling": {"electron_barrier_ev": 0.099, "hole_barrier_ev": 0.097, "insulator_gap_ev": 0.13, "density_g_cm3": 0.089, "optical_permittivity": 0.061}, "standard_deviation_between_stacks_ev": 0.28, "with_the_glass_edges_from": {"r2scan": {"electron_barrier_ev": 0.061, "hole_barrier_ev": 1.876}, "hse06": {"electron_barrier_ev": 0.622, "hole_barrier_ev": 2.545}, "dielectric_dependent_pbe0_at_rest": {"electron_barrier_ev": 0.915, "hole_barrier_ev": 2.822}}, "partly_crystallised_but_counted_with_the_rest": {"stacks": "0 of 16", "cells_of_the_glass": "0 of 6"}, "estimate_for_four_sheets": {"how": "No such stack was calculated. Four free sheets' edges are placed by the potentials at their outermost sheet's atoms, in the monolayer's line-up. They are from a 6×6 k-mesh, which can widen the gap by about 0.1 eV.", "electron_barrier_ev": 0.907, "hole_barrier_ev": 2.886, "channel_gap_ev": 1.539}, "definitions": "The barrier for holes is the channel's valence edge less the insulator's, and that for electrons is the insulator's conduction edge less the channel's. By our own rule, the glass's valence edge passes over one filled level for every 20 anions, which in oxides usually puts it 0.2 to 0.7 eV under the highest, and with nitrogen can put it further. Its conduction edge passes over up to as many empty levels that are spread over fewer than ten atoms.", "run_times": ["r²SCAN and HSE06 on the channel in our DFT code, 2 runs (3 to 12 atoms): 10 to 58 s each on 16 vCPUs (AMD EPYC).", "melt, quench and vibrations of the glass with PET-MAD, 6 runs (105 atoms): 1,919 to 3,175 s each on 4 vCPUs (AMD EPYC).", "r²SCAN relaxation of the glass in our DFT code, 6 runs (105 atoms): 136 to 359 s each on 16 vCPUs (AMD EPYC).", "levels of the glass in our DFT code, once with HSE06 and twice with dielectric-dependent PBE0, 6 runs (105 atoms): 445 to 846 s each on 16 vCPUs (AMD EPYC, Intel Xeon).", "melt and quench of the film with PET-MAD, 16 runs (132 atoms): 1,866 to 3,560 s each on 4 vCPUs (AMD EPYC).", "relaxation of the sheet on the film with PET-MAD and D3, 16 runs (168 atoms): 516 to 724 s each on 4 vCPUs (AMD EPYC).", "r²SCAN+rVV10 relaxation of the stack in our DFT code, 16 runs (168 atoms): 108 to 250 s each on 16 vCPUs (AMD EPYC, Intel Xeon)."]}